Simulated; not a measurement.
{"formula": "RbCdRhBr6", "space_group": "P312", "property": "Bader charges", "method": {"name": "r²SCAN+rVV10, with Bader's analysis of the density", "program": "our DFT code", "known_error": "In our tests on over 100 crystals, our DFT code's and VASP's mean charges of an element differed by 0.01 e in the median, and by about 0.3 e at most, in perchlorates, where our DFT code's match a calculation with all the electrons."}, "notes": ["A Bader charge is not an oxidation state: in a salt it's usually smaller, and in an alloy it also counts how the atoms share the space.", "Our own script averages the atoms' charges, and gives any maximum of the density on a bond between two like atoms of a non-metal or metalloid to those atoms.", "The remaining notes are on the crystal's structure and ground state.", "In our tests on compounds of Rh, Ir, Pd, Pt or Au with oxygen or a halogen, the gap in r²SCAN+rVV10 was typically 30 to 50% narrower than HSE06's, which may itself be too wide."], "values": {"mean_charges_e": {"Rb": 0.87, "Cd": 1.07, "Rh": 0.76, "Br": -0.45}, "mean_basin_volumes_Å3": {"Rb": 29.3, "Cd": 17.1, "Rh": 14.6, "Br": 36.5}}, "structure": {"cell": {"a": 6.809, "c": 7.494}, "sites": [["Rb", "1a", 0, 0, 0], ["Cd", "1d", "1/3", "2/3", 0.5], ["Rh", "1f", "2/3", "1/3", 0.5], ["Br", "6l", 0.3775, 0.0302, 0.6954]], "relaxed_in": "r²SCAN+rVV10", "starting_structure": "a calculated one from the Alexandria database"}, "ground_state": {"method": "r²SCAN+rVV10", "program": "our DFT code", "energy_above_hull_meV_per_atom": 60, "magnetic_order": "none"}, "notes_on_the_results": {"notes": ["The basins leave out 7% of the cell, where the density is under 0.001 electrons per bohr³."]}, "run_times": {"this_property": ["Our DFT code, r²SCAN+rVV10 single point with Bader charges (9 atoms, 150 k-points): 39 s on 4 vCPUs (Intel Xeon)."]}}